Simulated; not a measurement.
{"material": "amorphous SiO₂/largely crystalline HfO₂ with an oxide layer of Li", "family": "dipole layers between amorphous silica and largely crystalline hafnia", "design": {"dopant": "Li", "codopant": null, "share": 50}, "added_cations_1e14_per_cm2": {"Li": 7.26}, "method": "Learned potentials made this structure. NEP89 quenched the two films, and PET-MAD relaxed them, and then, with every mass set to 25 u, melted the middle of the stack at 5000 K, held it at 3200 K for 4.5 ps, cooled it to 1400 K in 9 ps and then to 100 K, and relaxed it. r²SCAN at 500 eV (PAW, Γ point, dipole correction) then relaxed it for up to 12 steps, towards 0.12 eV/Å. Atoms tagged 0 stayed where the potentials put them, and those tagged 2 moved as one body. The undoped stacks' and crystalline oxides' values were calculated beforehand in the DFT code, with the same PAW files. A threshold shift is the vacuum step of a blank, which is the same stack with a layer of HfO₂, less this stack's.", "check_against_measurements": "This method missed its check: for six elements, differences between mean shifts were 0.32 V off, where 0.25 was allowed and predicting no change gives 0.44. That supports a large change's direction, and not its size. The other quantities are unchecked. No measured shift was compared for Li.", "limits": "There is no silicon channel, gate metal or fixed charge, and the layer was put at the interface by hand. The potentials have no explicit long-range electrostatics. PET-MAD's energies favour large dipoles more than r²SCAN's do, so it probably exaggerates differences between layers. The slab's free faces can set its gap. The melt's height is fixed by an assumed volume for each oxide, which the added thickness mostly repeats.", "note": "This is one small glass. Its step scatters from glass to glass by 0.6 to 1.2 V, depending on the layer, so only the mean of many is a prediction. A state's shares are as the DFT code divides it among the atoms, and another division would give other shares.", "zero_of_the_shifts": "The blank only adds HfO₂ to HfO₂, which should shift nothing, yet its vacuum step lies 0.26 ± 0.05 V from that of the stack with no layer, for an unknown cause. So the zero of these shifts is unsure by about that much, and those from the blank were mostly more negative than the measured ones.", "threshold_shift_of_all_cells_V": {"mean": -0.852, "standard_error": 0.079, "cells": 126, "mean_from_the_stack_with_no_layer": -0.586}, "r2SCAN": {"vacuum_step_hafnia_less_silica_eV": -1.263, "slab_gap_eV": 3.51, "highest_filled_state_shares": {"Si": 0.04, "O": 0.93, "Hf": 0.01, "Li": 0.02}, "lowest_empty_state_shares": {"Si": 0.0, "O": 0.47, "Hf": 0.53, "Li": 0.0}, "threshold_shift_V": -0.67, "largest_force_left_eV_per_angstrom": 0.106, "dopants": {"Li": {"effective_coordination_number": 2.9, "oxygen_bond_angstrom": 1.939, "share_of_its_oxygens_on_Si": 0.68, "share_of_its_oxygens_on_Hf": 0.53}}, "Si_O_Si_bridges": 42, "oxygens_on_one_Si": 12, "O_O_bonds": 0}, "structure_from_the_learned_potentials": {"cell_angstrom": [10.5, 10.5, 28.0], "elements": "Si O O O O Si Si O O O Si O Si O O Si Si O Si Si O O O O O O O Si O O Si O O O O O O O Si O Si Si O O Si O Si O O O O Si O O O O Si O O O Si O O Si O O Si O O Si Si Si O Hf Hf O O O O O O O O Hf O Hf O O O O O Hf O Hf O Hf O O O O O Hf Hf O O Hf Hf O O O O O Hf Hf O O O O Hf Hf O O O O Hf Hf O O O O Hf Hf O O Hf Hf O Hf Hf O O O Hf O Li O Li O Li Li Li O O Li Li Li", "tags": "000001011011011100101010101100101100001101100101011011011110000110100100221222121111112221212121122121112212111222111122122112111222222112212211111111111111", "positions_angstrom": [[2.89, 8.423, 6.069], [7.888, 6.806, 6.417], [8.286, 2.009, 7.395], [9.665, 8.575, 5.921], [4.387, 8.602, 5.493], [9.467, 3.662, 14.994], [6.776, 9.222, 8.95], [4.302, 3.766, 9.823], [10.031, 7.589, 13.051], [8.072, 8.752, 8.086], [2.085, 2.053, 12.172], [10.414, 5.974, 10.852], [1.938, 3.24, 7.136], [7.229, 0.149, 9.62], [7.973, 5.298, 11.231], [9.247, 5.119, 10.173], [1.843, 8.073, 8.61], [3.144, 2.26, 6.656], [7.12, 0.987, 10.985], [1.388, 6.0, 6.61], [7.589, 6.692, 13.604], [4.971, 0.527, 5.903], [3.561, 1.27, 11.926], [1.742, 9.541, 5.711], [9.694, 3.525, 10.164], [8.966, 5.626, 8.605], [4.448, 7.204, 11.664], [7.807, 5.265, 12.904], [0.643, 9.047, 8.069], [0.4, 2.81, 6.832], [10.026, 1.95, 10.419], [2.182, 4.626, 6.373], [6.204, 0.32, 12.185], [5.128, 2.335, 13.856], [7.006, 9.18, 5.658], [5.868, 2.868, 6.348], [1.496, 6.551, 8.142], [10.315, 5.756, 6.313], [2.992, 7.066, 11.111], [6.434, 8.236, 10.117], [8.16, 8.385, 6.492], [5.428, 3.895, 14.24], [6.446, 4.391, 13.088], [10.125, 0.452, 6.441], [8.85, 5.644, 6.982], [2.246, 3.482, 11.406], [0.329, 9.528, 6.531], [2.48, 8.227, 10.057], [4.987, 1.571, 8.407], [9.163, 2.059, 14.822], [1.771, 7.183, 12.205], [9.874, 1.693, 7.413], [0.768, 1.46, 11.327], [6.193, 2.285, 10.778], [2.157, 7.042, 5.633], [8.702, 1.345, 11.29], [4.826, 0.988, 12.934], [2.771, 5.705, 10.234], [10.348, 8.603, 10.645], [5.635, 9.435, 7.823], [4.702, 1.822, 6.815], [6.578, 3.609, 8.709], [3.113, 8.473, 7.686], [0.205, 7.425, 11.602], [0.486, 3.902, 15.578], [1.97, 3.516, 8.721], [2.75, 4.134, 10.035], [10.328, 1.296, 8.897], [8.047, 4.34, 6.518], [5.444, 2.752, 9.445], [7.188, 3.207, 7.239], [5.518, 9.542, 6.21], [3.438, 2.05, 20.679], [10.437, 0.579, 22.072], [4.957, 5.911, 16.186], [6.933, 2.049, 20.684], [5.182, 4.537, 22.449], [5.188, 6.978, 22.5], [5.079, 8.447, 18.85], [5.189, 9.786, 22.445], [8.588, 0.872, 18.892], [8.384, 7.348, 16.509], [7.182, 1.923, 16.926], [2.27, 5.772, 18.856], [10.371, 1.892, 17.218], [10.38, 3.905, 17.668], [10.434, 4.577, 20.492], [10.432, 7.3, 20.687], [10.443, 9.828, 20.488], [8.642, 8.088, 18.875], [1.69, 9.783, 22.443], [8.886, 7.937, 14.62], [3.435, 4.578, 20.493], [4.069, 0.62, 15.891], [10.435, 2.052, 20.686], [7.037, 3.912, 17.683], [6.072, 4.134, 15.747], [3.436, 7.298, 20.689], [8.683, 4.537, 22.447], [7.17, 9.901, 17.255], [6.94, 7.296, 20.681], [0.063, 0.556, 18.748], [10.164, 7.746, 17.502], [3.369, 5.834, 17.346], [1.69, 1.725, 22.495], [3.438, 0.579, 22.07], [3.304, 9.503, 18.335], [8.682, 6.981, 22.507], [10.156, 9.798, 17.276], [2.036, 0.56, 18.718], [8.722, 3.621, 18.806], [3.442, 9.823, 20.488], [6.936, 5.83, 22.076], [8.684, 3.167, 20.974], [8.671, 9.926, 14.729], [4.724, 0.464, 17.832], [5.618, 7.699, 16.096], [1.699, 3.719, 18.76], [6.935, 0.581, 22.075], [8.685, 8.417, 20.972], [2.998, 2.16, 16.16], [1.683, 4.533, 22.448], [8.69, 9.79, 22.44], [6.272, 5.79, 17.761], [6.605, 0.929, 18.635], [1.685, 8.414, 20.971], [1.757, 2.152, 13.7], [2.938, 9.641, 16.41], [9.05, 4.456, 13.624], [5.183, 1.73, 22.502], [5.185, 3.169, 20.974], [5.189, 8.415, 20.973], [1.679, 6.975, 22.501], [6.936, 9.826, 20.491], [10.431, 5.829, 22.077], [6.821, 7.951, 17.759], [1.794, 8.006, 18.802], [1.686, 3.167, 20.972], [3.433, 5.828, 22.079], [0.468, 5.881, 17.943], [8.684, 1.73, 22.501], [6.937, 4.574, 20.493], [8.689, 0.634, 16.375], [8.704, 4.247, 16.342], [2.966, 2.23, 18.092], [4.492, 10.403, 14.048], [9.307, 0.798, 13.415], [4.136, 4.855, 14.483], [1.25, 7.419, 14.072], [5.927, 6.553, 10.658], [1.169, 1.969, 15.524], [5.647, 2.876, 18.791], [0.174, 7.682, 15.578], [9.66, 9.4, 9.286], [5.571, 8.663, 11.763], [2.508, 3.606, 14.806]]}, "structure_after_r2SCAN": {"cell_angstrom": [10.5, 10.5, 28.0], "elements": "Si O O O O Si Si O O O Si O Si O O Si Si O Si Si O O O O O O O Si O O Si O O O O O O O Si O Si Si O O Si O Si O O O O Si O O O O Si O O O Si O O Si O O Si O O Si Si Si O Hf Hf O O O O O O O O Hf O Hf O O O O O Hf O Hf O Hf O O O O O Hf Hf O O Hf Hf O O O O O Hf Hf O O O O Hf Hf O O O O Hf Hf O O O O Hf Hf O O Hf Hf O Hf Hf O O O Hf O Li O Li O Li Li Li O O Li Li Li", "tags": "000001011011011100101010101100101100001101100101011011011110000110100100221222121111112221212121122121112212111222111122122112111222222112212211111111111111", "positions_angstrom": [[2.89, 8.423, 6.069], [7.888, 6.806, 6.417], [8.286, 2.009, 7.395], [9.665, 8.575, 5.921], [4.387, 8.602, 5.493], [9.17, 3.332, 14.814], [6.776, 9.222, 8.95], [4.296, 3.74, 9.852], [9.884, 7.408, 12.917], [8.072, 8.752, 8.086], [2.044, 1.906, 12.065], [10.385, 5.764, 10.86], [1.938, 3.24, 7.136], [7.234, 0.166, 9.542], [7.849, 5.176, 11.104], [9.177, 5.019, 10.131], [1.843, 8.073, 8.61], [3.144, 2.26, 6.656], [7.073, 0.924, 10.939], [1.388, 6.0, 6.61], [7.381, 6.454, 13.418], [4.971, 0.527, 5.903], [3.481, 1.106, 11.71], [1.742, 9.541, 5.711], [9.571, 3.423, 10.115], [8.966, 5.626, 8.605], [4.418, 7.153, 11.668], [7.596, 5.023, 12.741], [0.643, 9.047, 8.069], [0.4, 2.81, 6.832], [9.955, 1.878, 10.402], [2.182, 4.626, 6.373], [6.125, 0.169, 12.052], [4.982, 2.051, 13.708], [7.006, 9.18, 5.658], [5.868, 2.868, 6.348], [1.496, 6.551, 8.142], [10.315, 5.756, 6.313], [2.961, 7.023, 11.113], [6.437, 8.25, 10.132], [8.16, 8.385, 6.492], [5.211, 3.626, 14.018], [6.223, 4.168, 12.884], [10.125, 0.452, 6.441], [8.85, 5.644, 6.982], [2.214, 3.383, 11.395], [0.329, 9.528, 6.531], [2.507, 8.198, 10.053], [4.987, 1.571, 8.407], [8.838, 1.747, 14.609], [1.709, 7.104, 12.177], [9.874, 1.693, 7.413], [0.705, 1.368, 11.261], [6.188, 2.245, 10.769], [2.157, 7.042, 5.633], [8.656, 1.235, 11.292], [4.691, 0.753, 12.752], [2.732, 5.656, 10.254], [10.363, 8.391, 10.517], [5.635, 9.435, 7.823], [4.702, 1.822, 6.815], [6.578, 3.609, 8.709], [3.113, 8.473, 7.686], [0.158, 7.245, 11.531], [0.186, 3.527, 15.418], [1.97, 3.516, 8.721], [2.735, 4.088, 10.054], [10.328, 1.296, 8.897], [8.047, 4.34, 6.518], [5.445, 2.749, 9.444], [7.188, 3.207, 7.239], [5.518, 9.542, 6.21], [3.082, 1.6, 20.412], [10.081, 0.13, 21.806], [4.635, 5.576, 15.952], [6.577, 1.6, 20.417], [4.826, 4.087, 22.182], [4.832, 6.528, 22.233], [4.719, 8.017, 18.591], [4.833, 9.337, 22.179], [8.244, 0.451, 18.599], [8.082, 6.978, 16.283], [6.816, 1.561, 16.682], [1.964, 5.335, 18.61], [10.051, 1.492, 17.0], [10.046, 3.504, 17.484], [10.078, 4.128, 20.225], [10.076, 6.851, 20.42], [10.087, 9.379, 20.221], [8.282, 7.674, 18.645], [1.334, 9.334, 22.176], [8.668, 7.638, 14.451], [3.079, 4.128, 20.227], [3.785, 0.262, 15.647], [10.079, 1.602, 20.419], [6.69, 3.55, 17.471], [5.816, 3.843, 15.527], [3.08, 6.849, 20.423], [8.327, 4.087, 22.181], [6.831, 9.527, 16.984], [6.584, 6.847, 20.414], [-0.26, 0.142, 18.505], [9.849, 7.328, 17.326], [3.019, 5.425, 17.078], [1.334, 1.276, 22.229], [3.082, 0.13, 21.804], [2.957, 9.089, 18.047], [8.326, 6.532, 22.24], [9.816, 9.382, 17.066], [1.708, 0.127, 18.477], [8.36, 3.179, 18.575], [3.086, 9.374, 20.222], [6.58, 5.381, 21.809], [8.328, 2.717, 20.708], [8.42, 9.61, 14.518], [4.397, 0.029, 17.589], [5.281, 7.354, 15.845], [1.378, 3.279, 18.525], [6.578, 0.132, 21.808], [8.329, 7.967, 20.705], [2.768, 1.812, 16.027], [1.327, 4.084, 22.181], [8.334, 9.34, 22.173], [5.934, 5.443, 17.535], [6.257, 0.542, 18.374], [1.329, 7.965, 20.705], [1.745, 1.885, 13.6], [2.621, 9.288, 16.111], [8.81, 4.182, 13.463], [4.827, 1.28, 22.235], [4.829, 2.719, 20.707], [4.832, 7.965, 20.706], [1.323, 6.526, 22.235], [6.58, 9.377, 20.224], [10.075, 5.38, 21.811], [6.493, 7.579, 17.504], [1.455, 7.588, 18.54], [1.33, 2.718, 20.705], [3.077, 5.379, 21.812], [0.148, 5.459, 17.752], [8.328, 1.28, 22.234], [6.581, 4.125, 20.226], [8.364, 0.29, 16.172], [8.389, 3.89, 16.16], [2.709, 1.804, 17.932], [4.318, 10.109, 13.787], [9.03, 0.483, 13.25], [3.885, 4.538, 14.238], [1.084, 7.313, 14.007], [5.888, 6.561, 10.619], [0.942, 1.65, 15.34], [5.277, 2.479, 18.54], [-0.082, 7.285, 15.442], [9.632, 9.278, 9.253], [5.548, 8.598, 11.805], [2.299, 3.327, 14.731]]}, "run_times": ["melt and quench of 2 cells with the learned potential PET-MAD, 64 runs (156 atoms): 1,979 to 5,468 s each on 4 vCPUs (AMD EPYC, Intel Xeon).", "r²SCAN relaxation, 126 runs (156 atoms): 79 to 797 s each on 16 vCPUs (AMD EPYC, Intel Xeon).", "HSE06 single point, 4 runs (156 atoms): 360 to 636 s each on 16 vCPUs (AMD EPYC, Intel Xeon)."]}